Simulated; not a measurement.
{"formula": "Zn2Ga2Al3", "space_group": "P-1", "property": "orbital make-up of the electronic states", "method": {"name": "r²SCAN, with Löwdin's projections of the states", "program": "our DFT code", "known_error": "In our tests on 61 crystals, our DFT code and VASP agreed within 0.05 eV on a centre and 1 point on a share nine times in ten, but another choice of orbitals often changes a share by 10 to 60% of itself, and typically moves a centre by 0.1 eV, or by 0.3 for an early metal's d and 0.7 for a metal's p."}, "notes": ["Our DFT code projects the states on free atoms' orbitals, made orthogonal by Löwdin's method, and our own script averages over energy, so counts and shares are approximate.", "A shell's centre is the mean energy of the middle 80% of its filled states, over all its element's atoms, and its marks are the means around their 10% and 90% points. Its count includes its share of the bonds, so a formally empty shell has one too.", "In our tests against measurement (in arXiv:1505.05245 and arXiv:2007.11150), r²SCAN put the d states of Zn and Cd 1.6 to 3.2 eV too high.", "Energies are from the Fermi level, and states are counted down to −17 eV. A shell may have gaps between its marks, so its centre is a mean and needn't be a level. Weight in a distant band can pull a mark far out, and the centre too.", "Densities of states are of both spins, and are converged to about 5%, except beside narrow peaks and in dips. Those at the Fermi level are averaged over about 0.1 eV, so beside a steep edge they take in its tail.", "The rest of the states lies in shells that aren't named, such as most elements' outer s, or in no orbital, as between the atoms. Most metals' empty p shells aren't projected on, so their neighbours' counts and shares take in part of that weight.", "The remaining notes are on the crystal's structure and ground state.", "The crystal's structure is within 0.1 Å of space group C2/m."], "values": {"filled_shells": {"Zn 3d": {"electrons_per_atom": 9.9, "centre_eV": -7.85, "lower_mark_eV": -8.2, "upper_mark_eV": -7.4}, "Ga 4s": {"electrons_per_atom": 1.2, "centre_eV": -6.07, "lower_mark_eV": -10.3, "upper_mark_eV": -1.3}, "Ga 4p": {"electrons_per_atom": 2.3, "centre_eV": -4.08, "lower_mark_eV": -8.7, "upper_mark_eV": -0.8}, "Al 3p": {"electrons_per_atom": 2.3, "centre_eV": -4.43, "lower_mark_eV": -9.2, "upper_mark_eV": -0.9}}, "states_at_the_fermi_level_per_eV_per_atom": 0.34, "mean_states_per_eV_per_atom_in_ranges_from_the_fermi_level": {"−1.5 to 0 eV": 0.33, "−0.3 to 0 eV": 0.36, "0 to 0.3 eV": 0.34, "0 to 1.5 eV": 0.35}, "shares_at_the_fermi_level_percent": {"Al 3p": 32, "Ga 4p": 26, "Ga 4s": 8, "Zn 3d": 1, "the rest": 33}, "states_at_the_fermi_level_per_eV_per_atom_of_its_element": {"Zn 3d": 0.013, "Ga 4s": 0.095, "Ga 4p": 0.31, "Al 3p": 0.26}}, "structure": {"cell": {"a": 4.684, "b": 4.894, "c": 6.147, "alpha": 106.16, "beta": 105.2, "gamma": 107.73}, "sites": [["Zn", "2i", 0.3807, 0.8803, 0.7618], ["Ga", "2i", 0.1214, 0.6218, 0.2443], ["Al", "1a", 0, 0, 0], ["Al", "2i", 0.2594, 0.2592, 0.5189]], "relaxed_in": "r²SCAN", "starting_structure": "a calculated one from the Alexandria database"}, "ground_state": {"method": "r²SCAN", "program": "our DFT code", "energy_above_hull_meV_per_atom": 93, "magnetic_order": "none"}, "notes_on_the_results": {"notes": ["Within 1.5 eV of the Fermi level the density of states, per eV and atom and averaged over about 0.1 eV, is highest (0.38) at +0.65 eV. Within 1.5 eV of the Fermi level it is lowest (0.31) at −0.50 eV."]}, "run_times": {"this_property": ["Our DFT code, r²SCAN single point with density of states (7 atoms, 504 k-points, 2,880-point k-mesh for the density of states): 66 s on 16 vCPUs (Intel Xeon)."]}}